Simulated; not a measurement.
{"formula": "TiSi2O6", "space_group": "Pbca", "property": "Bader charges", "method": {"name": "r²SCAN, with Bader's analysis of the density", "program": "our DFT code", "known_error": "In our tests on over 100 crystals, our DFT code's and VASP's mean charges of an element differed by 0.01 e in the median, and by about 0.3 e at most, in perchlorates, where our DFT code's match a calculation with all the electrons."}, "notes": ["Sites are numbered by element in the order of the structure's list, and are given only where an element's atoms differ by 0.05 e or more.", "A Bader charge is not an oxidation state: in a salt it's usually smaller, and in an alloy it also counts how the atoms share the space.", "Our own script averages the atoms' charges, and gives any maximum of the density on a bond between two like atoms of a non-metal or metalloid to those atoms.", "The remaining notes are on the crystal's structure and ground state.", "In a wide-gap oxide of Ti, V, Nb, Ta, Mo or W, the gap in r²SCAN is typically 0 to 15% below the measured edge of absorption, by our tests."], "caution": "The crystal's structure or ground state is in some doubt; see the notes after the results.", "structure": {"cell": {"a": 4.831, "b": 18.908, "c": 11.119}, "sites": [["Ti", "8c", 0.0188, 0.1257, 0.0108], ["Si", "8c", 0.1526, 0.7401, 0.8309], ["Si", "8c", 0.2815, 0.5074, 0.6705], ["O", "8c", 0.1071, 0.5124, 0.7954], ["O", "8c", 0.1912, 0.6839, 0.3964], ["O", "8c", 0.2023, 0.5724, 0.5829], ["O", "8c", 0.1707, 0.2331, 0.7071], ["O", "8c", 0.2442, 0.6779, 0.9221], ["O", "8c", 0.2181, 0.0672, 0.1051]], "relaxed_in": "r²SCAN", "starting_structure": "a calculated one from the Materials Project"}, "values": {"mean_charges_e": {"Ti": 2.36, "Si": 3.35, "O": -1.51}, "charges_of_unlike_sites_e": {"O1": -1.68, "O2": -1.42, "O3": -1.42, "O4": -1.68, "O5": -1.42, "O6": -1.42}, "mean_basin_volumes_Å3": {"Ti": 8.3, "Si": 2.8, "O": 18.7}}, "ground_state": {"method": "r²SCAN", "program": "our DFT code", "energy_above_hull_meV_per_atom": 57, "magnetic_order": "none"}, "notes_on_the_results": {"notes": ["The remaining notes are on the crystal's structure and ground state.", "The crystal's relaxation moved far from the starting structure.", "Another structure of this formula, one from the Materials Project in space group C2/c, lies 33 meV per atom below the crystal."]}, "run_times": {"this_property": ["Our DFT code, r²SCAN single point with Bader charges (72 atoms, 42 k-points): 59 s on 16 vCPUs (AMD EPYC)."]}}